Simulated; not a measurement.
{"reaction": "BCl2(OH) → BCl2 + OH", "what": "Loss of OH from dichloro(hydroxy)borane as a radical, in the gas", "ligands": {"OH": "hydroxo"}, "about": "Each species is calculated as one uncharged molecule in vacuum, in its lowest form found, whatever its form in a real solid, liquid or vapour. Molecules are chosen to fill series, and some have never been made.", "series": ["Loss of OH from MCl2(OH) as a radical, in the gas", "Loss of X from BCl2X as a radical, in the gas", "Loss of OH from B(OH)Z2 as a radical, in the gas", "Loss of OH from B(OH)ₙCl₃₋ₙ as a radical, in the gas"], "method": {"program": "The DFT code, in Gaussian basis sets, with all electrons and scalar relativity (X2C).", "structures": "Shapes, conformers and spins were searched with the learned potential OrbMol-v2. The lowest few of each spin were then relaxed in PBE0-D3(BJ), which also gave the harmonic vibrations. That used x2c-TZVPPall on C and H, and the energies' basis on other atoms.", "energies": "Single points on those structures, each with a search for lower electronic states, in x2c-TZVPPall (quadruple zeta from K on) with added diffuse functions, and with no counterpoise correction. Open shells are unrestricted, and so is a singlet where that lowers it. Each species has the spin that is lowest in ωB97M-V, which is the main method. ωB97M(2) is a double hybrid.", "CCSD(T)": "On restricted Hartree–Fock orbitals, in x2c-TZVPPall, plus MP2's change on going to x2c-QZVPPall with added diffuse functions. Hf to Hg instead have cc-pwCVTZ-PP and cc-pwCVQZ-PP, with core potentials. The valence is correlated, with any shells just under it, and the rest is frozen. It isn't extrapolated to a complete basis.", "thermal_terms": "An ideal gas at 1 bar, of rigid rotors with PBE0-D3(BJ)'s unscaled harmonic vibrations. The entropy of modes under about 100 cm⁻¹ is damped by Grimme's formula. Only one conformer counts, so entropies and free energies of floppy molecules are rough. All the methods share these terms, and the spin–orbit shift.", "charges_and_bond_orders": "Intrinsic charges and spin populations come from the DFT code's own form of intrinsic atomic orbitals, and bond orders are Wiberg–Mayer indices in similar orbitals.", "spin_orbit_coupling": "Only degenerate radicals' first-order lowering is counted, from their PBE0 orbitals, or for a free atom from the DFT code's built-in PBE atom."}, "check_against_measurements": "This reaction counts as unchecked, as the check had too few cases like it. On 36 measured main-group bond enthalpies (nearly all to H, halogens or alkyls, and none of them to Ga or In), ωB97M-V is off by a mean of 10 kJ/mol (3.1%), and passes the marks that were set beforehand.", "check_of_the_search": "Of 139 random reactions that were searched again, with 2.5 times the effort and other random starts, 0 of 263 species and 2 of 32 saddles came out over 4 kJ/mol lower. The largest fall in a barrier was 41 kJ/mol (13%). The reaction enthalpies moved by a mean of 0.1 kJ/mol (0.04%). That leaves out 1 whose repeat hadn't ended.", "products_less_reactants": {"enthalpy_at_298_K_kJ_per_mol": {"ωB97M-V": 621.6, "PBE0-D3(BJ)": 598.6, "r²SCAN-D4": 589.4, "ωB97M(2)": 619.2, "CCSD(T)": 612.1}, "agreement": "The 5 values agree on its sign. They span 32 kJ/mol, or 5% of ωB97M-V's.", "its_parts_kJ_per_mol": {"ωB97M-V electronic energy": 638.1, "spin–orbit shift": -0.8, "PBE0-D3(BJ) zero-point energy": -22.6, "heating to 298 K": 6.9}, "PBE0-D3(BJ)_entropy_at_298_K_J_per_mol_K": 158, "ωB97M-V_Gibbs_energy_at_1_bar_kJ_per_mol": {"298 K": 574, "500 K": 542, "700 K": 510}, "D3(BJ)_dispersion's_part_of_PBE0's_value_kJ_per_mol": 3.1}, "the_broken_bond_in_PBE0-D3(BJ)": {"ligand": "OH", "distances_Å": {"B–O": 1.341}, "bond_order": 1.2, "relaxed_force_constant_N_per_m": 681, "ligand's_intrinsic_charge_e": -0.16, "ligand's_Bader_charge_e": -0.78, "electronic_energy_to_part_the_unrelaxed_fragments_kJ_per_mol": 619, "their_relaxation_afterwards_kJ_per_mol": {"the rest": -4, "the ligand": 0}}, "ceilings_on_the_rate": {"method": "A rough ceiling, as no path was searched: the equilibrium constant, times the rate at which the two products would rejoin if every collision of hard spheres 5 Å across did so, and at most kT/h. A barrier to rejoining, a change of spin or the need to line up makes the real rate lower, perhaps by powers of ten. It's the forward rate alone, in the high-pressure limit, so a small molecule at a reactor's pressure can be far slower, and a surface far faster. The rates aren't checked against measurements, and an error of 10 kJ/mol changes one 8-fold at 300 °C. The methods share their entropies, whose error can be tenfold too, and isn't in the spread.", "200 °C": {"log10_of_the_rate_per_s": {"ωB97M-V": -50.3, "PBE0-D3(BJ)": -47.8, "r²SCAN-D4": -46.8, "ωB97M(2)": -50.1, "CCSD(T)": -49.3}, "spread_across_methods_in_powers_of_ten": 3.6, "in_ωB97M-V": {"set_by": "the products' parting", "ΔH_kJ_per_mol": 623, "log10_of_the_prefactor_of_exp(−ΔH/RT)_per_s": 18.4}}, "300 °C": {"log10_of_the_rate_per_s": {"ωB97M-V": -38.4, "PBE0-D3(BJ)": -36.3, "r²SCAN-D4": -35.4, "ωB97M(2)": -38.2, "CCSD(T)": -37.5}, "spread_across_methods_in_powers_of_ten": 2.9, "in_ωB97M-V": {"set_by": "the products' parting", "ΔH_kJ_per_mol": 622, "log10_of_the_prefactor_of_exp(−ΔH/RT)_per_s": 18.4}}, "400 °C": {"log10_of_the_rate_per_s": {"ωB97M-V": -30.0, "PBE0-D3(BJ)": -28.2, "r²SCAN-D4": -27.5, "ωB97M(2)": -29.8, "CCSD(T)": -29.2}, "spread_across_methods_in_powers_of_ten": 2.5, "in_ωB97M-V": {"set_by": "the products' parting", "ΔH_kJ_per_mol": 622, "log10_of_the_prefactor_of_exp(−ΔH/RT)_per_s": 18.3}}}, "species": [{"species": "BCl2(OH)", "name": "dichloro(hydroxy)borane", "formula": "HBCl2O", "spin": "singlet", "starts_relaxed": {"by the learned potential": 24, "by DFT, until clearly higher": 3}, "in_PBE0-D3(BJ)": {"bonds_to_the_centre": [{"ligand": "Cl", "count": 1, "distances_Å": {"B–Cl": 1.745}, "bond_order": 1.16, "relaxed_force_constant_N_per_m": 361, "ligand's_intrinsic_charge_e": -0.09}, {"ligand": "Cl", "count": 1, "distances_Å": {"B–Cl": 1.761}, "bond_order": 1.14, "relaxed_force_constant_N_per_m": 332, "ligand's_intrinsic_charge_e": -0.12}, {"ligand": "OH", "count": 1, "distances_Å": {"B–O": 1.341}, "bond_order": 1.2, "relaxed_force_constant_N_per_m": 681, "ligand's_intrinsic_charge_e": -0.16}], "angles_degrees": {"Cl–B–Cl": [120], "Cl–B–O": [119, 121]}, "centre's_charge_e": {"intrinsic": 0.37, "Bader": 2.19}, "dipole_moment_D": 1.74, "highest_filled_level_eV": -9.11, "orbital_gap_eV": 8.61, "zero_point_energy_kJ_per_mol": 57.0, "entropy_at_298_K_J_per_mol_K": 296, "strongest_harmonic_infrared_bands_[cm⁻¹,km/mol]": [[583, 114], [866, 240], [1131, 384], [1378, 293], [3886, 105]], "atoms_Å": "B 0.000 0.000 0.000; Cl 0.398 -1.693 -0.143; Cl -0.412 0.927 -1.440; O 0.016 0.567 1.215; H -0.214 1.499 1.204"}}, {"species": "BCl2", "name": "boron dichloride", "formula": "BCl2", "spin": "doublet", "⟨S²⟩_in_ωB97M-V": 0.752, "starts_relaxed": {"by the learned potential": 8, "by DFT, until clearly higher": 3}, "in_PBE0-D3(BJ)": {"bonds_to_the_centre": [{"ligand": "Cl", "count": 2, "distances_Å": {"B–Cl": 1.719}, "bond_order": 1.35, "relaxed_force_constant_N_per_m": 373, "ligand's_intrinsic_charge_e": -0.01}], "angles_degrees": {"Cl–B–Cl": [125]}, "centre's_charge_e": {"intrinsic": 0.02, "Bader": 1.42}, "centre's_intrinsic_spin_population": 0.88, "dipole_moment_D": 0.28, "highest_filled_level_eV": -6.45, "orbital_gap_eV": 4.4, "zero_point_energy_kJ_per_mol": 11.9, "entropy_at_298_K_J_per_mol_K": 270, "strongest_harmonic_infrared_bands_[cm⁻¹,km/mol]": [[282, 1], [703, 19], [1008, 388]], "atoms_Å": "B 0.000 0.000 0.000; Cl -1.614 -0.338 0.486; Cl 0.955 -0.980 -1.041"}}, {"species": "OH", "name": "hydroxyl radical", "formula": "HO", "smiles": "[OH]", "spin": "doublet", "⟨S²⟩_in_ωB97M-V": 0.753}], "run_times": ["search over shapes, conformers and spins, with the learned potential OrbMol-v2, 3 runs (2 to 5 atoms): 9 to 16 s each on 4 vCPUs (AMD EPYC, Intel Xeon).", "PBE0-D3(BJ) relaxations and vibrations, in the DFT code, 3 runs (2 to 5 atoms): 5 to 58 s each on 4 vCPUs (AMD EPYC, Intel Xeon).", "single points in four functionals, with PBE0's charges and bond orders, in the DFT code, 3 runs (2 to 5 atoms): 8 to 24 s each on 4 vCPUs (AMD EPYC).", "CCSD(T) in a triple-zeta basis, and MP2 in a quadruple-zeta one, in the DFT code (5 atoms): 8 s on 8 vCPUs (AMD EPYC).", "CCSD(T) in a triple-zeta basis, and MP2 in a quadruple-zeta one, in the DFT code, 2 runs (2 to 3 atoms): 3 to 8 s each on 4 vCPUs (AMD EPYC).", "PBE0-D3(BJ) single points of the two unrelaxed fragments, in the DFT code (3 atoms): 7 s on 4 vCPUs (AMD EPYC)."]}